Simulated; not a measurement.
{"formula": "Y6MoO12", "space_group": "R-3", "property": "point defect", "of": {"defect": "interstitial O"}, "method": {"name": "r²SCAN supercell at one k-point, searched from several starting structures in PBEsol, corrected for its size, and set against HSE06's band edges", "program": "VASP 6.6.1, with our DFT code for the band edges and the permittivity, and pydefect 0.10.1 for the correction", "known_error": "This sort of defect wasn't checked systematically, but donors' levels deeper than 0.1 eV were 0.4 eV from measured ones on average, and anion vacancies' 0.6 eV; formation energies were 0.5 eV off for Schottky and Frenkel pairs, nearly all in halides, and a like calculation of neutral oxygen vacancies was 0.8 eV off."}, "notes": ["Charges from +2 to −2 were calculated, in a supercell of 76 atoms whose images lie 9.8 Å apart. There, at one mean-value k-point, away from Γ, VASP relaxed 34 defect structures with PBEsol, and then, with r²SCAN, the best at each charge that the defect held. A relaxation stops, often at its first step in the second functional, once it is predicted to gain under 4 meV more in the first or 8 meV in the second, and that gain is counted. One that runs out of steps may have up to 50 meV left. The size correction (after Kumagai and Oba) uses a static permittivity of 18 to 32 by axis.", "Each charge's spin was chosen at a k-point that splits degenerate levels, and in PBEsol unless another came close there, so a higher one may be the true one. Only its likeliest places were calculated, so a lower one may have been missed. Only the nearest neighbours are listed, so longer bonds may be left out.", "The remaining notes are on the crystal's structure and ground state.", "The gap in r²SCAN is typically 20 to 30% too narrow, by our tests."], "caution": "Some of these results are doubtful; see the notes after them.", "structure": {"cell": {"a": 9.75, "c": 9.326}, "sites": [["Y", "18f", 0.0424, 0.2551, 0.6439], ["Mo", "3a", 0, 0, 0], ["O", "18f", 0.032, 0.2235, 0.4003], ["O", "18f", 0.038, 0.1828, 0.8879]], "relaxed_in": "r²SCAN", "starting_structure": "a calculated one from the Materials Cloud three-dimensional crystals database, as copied in the data set Massive Atomic Diversity"}, "values": {"stable_charges": null, "transition_levels": null, "formation_energy_with_fermi_level_at_valence_band_top_eV": null, "formation_energy_with_fermi_level_in_mid_gap_eV": null}, "ground_state": {"method": "r²SCAN", "program": "our DFT code", "energy_above_hull_meV_per_atom": 0, "magnetic_order": "none"}, "notes_on_the_results": {"notes": ["The band edges are HSE06's, by our DFT code, 3.6 eV apart. Aligned by the mean electrostatic potential, HSE06's valence-band top lies 0.75 eV below r²SCAN's, and its conduction-band bottom 0.26 eV above r²SCAN's, whose gap is 2.64 eV with the supercell's settings. Unless it is said below, a deep level stays put while those edges move, so its depth changes by that edge's shift.", "The defect's levels aren't settled, since at a charge of −1 a run didn't finish or didn't settle.", "The study goes on without counting those runs of the defect, so none of the numbers below is settled. As the Fermi level rises through the gap, the defect's charge goes from +2 to +1, then 0, then −2. (+2/+1) lies 0.54 eV above the valence-band top and 3.10 eV below the conduction-band bottom. (+1/0) lies 0.99 eV above the valence-band top and 2.66 eV below the conduction-band bottom. (0/−2) lies 1.96 eV above the valence-band top and 1.69 eV below the conduction-band bottom. It takes more than one electron at once (negative U), and there the charge −1 lies 0.66 eV higher with its hole self-trapped (and its self-interaction taken out).", "At a charge of −2, it has 1 Mo at 2.01 Å, 3 Y at 2.29 Å and 3 O at 2.39 Å. At a charge of 0, it has 1 O at 1.49 Å. At a charge of +1, with one unpaired electron and 69% of the atoms' spin on two O, it has 1 O at 1.37 Å. At a charge of +2, it has 1 O at 1.38 Å.", "Formation energy, not settled: 2.12 eV with the Fermi level in mid-gap (0.59 eV at the valence-band top and −1.25 eV at the conduction-band bottom), under the conditions of growth that favour the defect most, with a chemical potential, counted from the element at 0 K, of −1.10 eV for O, in equilibrium with O₂ gas at 1000 K and 1 bar. Under the conditions that favour it least, it costs 1.45 eV more. Where the energy is below zero, the defect would form until it had moved the Fermi level.", "At a charge of +1 the defect can capture an electron from the conduction-band bottom, which frees 2.66 eV. Its luminescence isn't settled, since its levels aren't, so these numbers are only for information. The atoms then move, by 2.6 amu^½ Å in mass-weighted distance, and give 1.13 eV to phonons, so the emission peaks at 1.52 eV. Of that relaxation, 0.35 eV is the correction for the cell's size, mostly for the ions' polarisation beyond it. The motion and its forces are only those within the cell. By the forces that set off that motion, the phonons' mean energy is 73 meV, and so the Huang–Rhys factor is 16. That makes the band 0.68 eV wide at half its height in the cold, and 0.72 eV at 300 K. The two states' parabolas cross 0.51 eV up, which is the classical barrier to capture without light. Any error in HSE06's gap passes into these energies.", "At a charge of −1 at least one starting structure didn't settle, or rearranged the whole cell, and is left out."]}, "run_times": {"this_property": ["Our DFT code, r²SCAN single point (19 atoms, 54 k-points): 7 s on 4 vCPUs (Intel Xeon 6975P-C).", "Our DFT code, HSE06 single point with band energies (19 atoms, 54 k-points, bands at 5 k-points): 1.8 min on 16 vCPUs (AMD EPYC).", "Our DFT code, r²SCAN single point with band energies (19 atoms, 100 k-points, bands at 4 k-points): 10 s on 4 vCPUs (Intel Xeon Platinum 8488C).", "Our DFT code, r²SCAN DFPT Γ-point phonons, permittivity and Born charges with their ground state (19 atoms, 81 k-points, further k-points of its own for the field's response): 40 s on 16 vCPUs (AMD EPYC).", "pydefect, finite-size charge corrections, 33 runs: 2 to 6 s each on 4 vCPUs, summing to 91 s.", "Its runs, timed or not, include those on the perfect crystal, and any on an element, but not those behind its hull of competing phases."]}}